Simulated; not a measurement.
{"formula": "Ba5SrPt4", "space_group": "C2/m", "property": "orbital make-up of the electronic states", "method": {"name": "r²SCAN, with Löwdin's projections of the states", "program": "our DFT code", "known_error": "In our tests on 61 crystals, our DFT code and VASP agreed within 0.05 eV on a centre and 1 point on a share nine times in ten, but another choice of orbitals often changes a share by 10 to 60% of itself, and typically moves a centre by 0.1 eV, or by 0.3 for an early metal's d and 0.7 for a metal's p."}, "notes": ["Our DFT code projects the states on free atoms' orbitals, made orthogonal by Löwdin's method, and our own script averages over energy, so counts and shares are approximate.", "A shell's centre is the mean energy of the middle 80% of its filled states, over all its element's atoms, and its marks are the means around their 10% and 90% points. Its count includes its share of the bonds, so a formally empty shell has one too.", "Energies are from the Fermi level, and states are counted down to −12 eV, or −17 for Ba 5p. A shell may have gaps between its marks, so its centre is a mean and needn't be a level. Weight in a distant band can pull a mark far out, and the centre too.", "Densities of states are of both spins, and are converged to about 5%, except beside narrow peaks and in dips. Those at the Fermi level are averaged over about 0.1 eV, so beside a steep edge they take in its tail.", "The rest of the states lies in shells that aren't named, such as most elements' outer s, or in no orbital, as between the atoms. Most metals' empty p shells aren't projected on, so their neighbours' counts and shares take in part of that weight.", "The empty d shells of Ba and Sr are projected on for the shares, and not for the counts.", "The d shells of Ba and Sr are wide enough to take in part of the neighbours' states, so their weight at the Fermi level can be too high.", "These states are calculated without spin–orbit coupling, which would split Ba 5p and Pt 5d."], "caution": "The crystal's structure or ground state is in some doubt; see the notes after the results.", "values": {"filled_shells": {"Ba 5p": {"electrons_per_atom": 6.0, "centre_eV": -13.96, "lower_mark_eV": -14.2, "upper_mark_eV": -13.8}, "Pt 5d": {"electrons_per_atom": 9.6, "centre_eV": -2.65, "lower_mark_eV": -3.1, "upper_mark_eV": -2.3}}, "states_at_the_fermi_level_per_eV_per_atom": 0.42, "mean_states_per_eV_per_atom_in_ranges_from_the_fermi_level": {"−1.5 to 0 eV": 0.27, "−0.3 to 0 eV": 0.43, "0 to 0.3 eV": 0.52, "0 to 1.5 eV": 0.74}, "shares_at_the_fermi_level_percent": {"Ba 5d": 56, "Sr 4d": 5, "Pt 5d": 4, "the rest": 35}, "states_at_the_fermi_level_per_eV_per_atom_of_its_element": {"Ba 5d": 0.47, "Sr 4d": 0.22, "Pt 5d": 0.039}}, "structure": {"cell": {"a": 19.588, "b": 4.529, "c": 8.974, "beta": 103.91}, "sites": [["Ba", "2a", 0, 0, 0], ["Ba", "4i", 0.3353, 0, 0.6447], ["Ba", "4i", 0.3413, 0, 0.1826], ["Sr", "2c", 0, 0, 0.5], ["Pt", "4i", 0.1677, 0, 0.5946], ["Pt", "4i", 0.499, 0, 0.75]], "relaxed_in": "r²SCAN", "starting_structure": "a calculated one from the Alexandria database"}, "ground_state": {"method": "r²SCAN", "program": "our DFT code", "energy_above_hull_meV_per_atom": 53, "magnetic_order": "ferromagnetic", "kind_of_order_is_decided_in_this_method": false}, "notes_on_the_results": {"notes": ["Within 1.5 eV of the Fermi level the density of states, per eV and atom and averaged over about 0.1 eV, is highest (1.34) at the upper end of that range. Unaveraged, it is under 0.002, as in a gap or a very light band, from about −1.84 to −1.34 eV.", "The remaining notes are on the crystal's structure and ground state.", "The magnetic order is undecided, since no order with opposed spins was tried. DFT often gives a metal weak moments that the real one lacks, so this one's may not be real."]}, "run_times": {"this_property": ["Our DFT code, r²SCAN single point with density of states, 2 runs (10 atoms, 256 k-points, 1,800-point k-mesh for the density of states, spin-polarised): 13 to 15 min each on 16 vCPUs (AMD EPYC).", "Of these, the runs added for the analysis of the shells (methods run: r²SCAN) used 4.0 vCPU-hours.", "Of these, the runs added for the analysis of the Fermi level (methods run: r²SCAN) used 3.5 vCPU-hours.", "A calculation may also rest on runs that weren't added for it."]}}